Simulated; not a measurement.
{"formula": "SrBi2Ta2O9", "space_group": "Cmc2_1", "property": "point defect", "of": {"defect": "Li on Sr's site"}, "method": {"name": "DD-RSH-CAM supercell at one k-point, with the atoms relaxed from where r²SCAN left them after a search in PBEsol, and corrected for its size, with r²SCAN's changes of energy in a larger supercell of 252 atoms", "program": "VASP 6.6.1, with our DFT code for the band gap and the permittivities, and pydefect 0.10.1 for the correction", "known_error": "Four deep acceptors' levels were 0.4 to 1.2 eV deeper than measured; those tests had no larger supercell and no relaxation in the hybrid."}, "notes": ["Charges from +1 to −1 were calculated, in a supercell of 112 atoms whose images lie 11.1 Å apart. There, at one mean-value k-point, away from Γ, VASP relaxed 22 defect structures with PBEsol, and then, with r²SCAN, the best at each charge that the defect held. A relaxation stops, often at its first step in the second functional, once it is predicted to gain under 4 meV more in the first or 8 meV in the second, and that gain is counted. One that runs out of steps may have up to 50 meV left. The size correction (after Kumagai and Oba) uses a static permittivity of 66 to 86 by axis.", "VASP then relaxed the perfect cell and three of the defect's structures in DD-RSH-CAM, on the same lattice. The perfect cell's atoms moved by up to 0.11 Å, which gained 0.80 eV, and the defect's structures were given the same moves beforehand. The valence-band top is the perfect cell's highest level, moved by r²SCAN's step from its k-point to the true top. The gap of 4.55 eV is DD-RSH-CAM's by our DFT code on r²SCAN's structure, plus the 0.03 eV by which relaxing widened it at the cell's k-point. These values leave out spin–orbit coupling, which narrows the ground state's gap by 0.02 eV. DD-RSH-CAM's share of exact exchange falls from 100% at short range to 19% at long range, which is the inverse of the crystal's electronic permittivity, and is half way between at 0.4 Å. Where a band edge is made of d levels whose shell isn't full, DD-RSH-CAM's gap can be far too wide: by 1 to 3 eV in the monoxides from MnO to NiO (Liu et al., 2020, J. Phys.: Condens. Matter 32, 015502). In our tests it is 0.7 eV too wide in TiO₂, whose shell is empty, and in LiCoO₂, whose cobalt has no moment, it is 6.5 eV where HSE06 gives 4.2."], "caution": "Some of these results are doubtful; see the notes after them.", "values": {"host_band_gap_eV": 4.55, "stable_charges": [1, 0, -1], "transition_levels": [{"charges": "+1/0", "above_valence_band_eV": 1.04, "below_conduction_band_eV": 3.51}, {"charges": "0/-1", "above_valence_band_eV": 1.24, "below_conduction_band_eV": 3.31}], "capture_of_a_carrier": {"charge_before": 0, "captures": "electron", "zero_phonon_line_eV": 3.31, "relaxation_energy_eV": 1.45, "mean_phonon_energy_meV": 54, "huang_rhys_factor": 26.7, "classical_barrier_to_nonradiative_capture_eV": 0.6, "emission_peak_if_radiative_eV": 1.86, "emission_width_at_300_K_eV": 0.75}}, "structure": {"cell": {"a": 25.136, "b": 5.553, "c": 5.558}, "sites": [["Sr", "4a", 0, 0.2479, 0], ["Bi", "8b", 0.1999, 0.2819, 0.0865], ["Ta", "8b", 0.0833, 0.2521, 0.4971], ["O", "4a", 0, 0.2068, 0.4828], ["O", "8b", 0.0675, 0.491, 0.7453], ["O", "8b", 0.0836, 0.0132, 0.2252], ["O", "8b", 0.1567, 0.317, 0.4772], ["O", "8b", 0.2502, 0.0203, 0.2954]], "relaxed_in": "r²SCAN", "starting_structure": "a measured one from the Crystallography Open Database"}, "ground_state": {"method": "r²SCAN", "program": "our DFT code", "energy_above_hull_meV_per_atom": 0, "magnetic_order": "none"}, "notes_on_the_results": {"notes": ["With r²SCAN, VASP also relaxed the states that are stable or nearly so in a larger supercell, of 252 atoms whose images lie 15.1 Å apart, and corrected them likewise. That changed their energies by −0.04 eV at +1, −0.02 eV at 0 and 0.00 eV at −1. DD-RSH-CAM wasn't run in that cell, and its energies at those charges are given the same changes.", "As the Fermi level rises through the gap, the defect's charge goes from +1 to 0, then −1. (+1/0) lies 1.04 eV above the valence-band top and 3.51 eV below the conduction-band bottom. (0/−1) lies 1.24 eV above the valence-band top and 3.31 eV below the conduction-band bottom.", "Counting from the valence-band top, the study from r²SCAN's energies, in HSE06's gap of 3.8 eV, has (+1/0) unsettled at 0.40 eV; (0/−1) at 0.84 eV. That puts (0/−1) 2.92 eV below HSE06's conduction-band bottom. That study's energy at a charge of 0 isn't plain r²SCAN's, whose self-interaction tends to spread a carrier. The trapped hole's energy is taken from its orbital, as calculated in the same structure without that carrier.", "At a charge of −1, it has 8 O at 2.02 to 2.96 Å, where Sr had 12 O at 2.52 to 3.03 Å, and lies 0.7 Å off the site. At a charge of 0, with one unpaired electron and 79% of the atoms' spin on one O, it has 6 O at 1.98 to 2.66 Å, where Sr had 12 O at 2.52 to 3.03 Å, and lies 0.8 Å off the site. At a charge of +1, it has 8 O at 2.14 to 2.80 Å, where Sr had 12 O at 2.52 to 3.03 Å, and lies 0.5 Å off the site, and one O atom has moved 1.3 Å off its site.", "The defect's own relaxation in DD-RSH-CAM gained 0.10 eV at +1, 0.05 eV at 0 and 0.03 eV at −1. With self-interaction taken out, the study in r²SCAN traps a hole 0.84 eV from the valence-band top, at a charge of 0. Methods can differ by half an eV or more on such a carrier, even on one structure.", "At a charge of 0 the defect can capture an electron from the conduction-band bottom, which frees 3.31 eV. The atoms then move, by 4.9 amu^½ Å in mass-weighted distance, and give 1.45 eV to phonons, so the emission peaks at 1.86 eV. Of that relaxation, 0.29 eV is the correction for the cell's size, mostly for the ions' polarisation beyond it. The motion and its forces are only those within the cell. By the forces that set off that motion, the phonons' mean energy is 54 meV, and so the Huang–Rhys factor is 27. That makes the band 0.66 eV wide at half its height in the cold, and 0.75 eV at 300 K. The two states' parabolas cross 0.60 eV up, which is the classical barrier to capture without light. Any error in DD-RSH-CAM's gap passes into these energies. Stiff modes rule the phonons' mean energy, so the Huang–Rhys factor is a lower bound. This hybrid's light wasn't checked against measurement.", "Places off the site weren't searched at a charge of −1, and so small an ion may lie lower at one. This Li has no valence electron left to give once the defect's charge is −1, so at +1 the further holes are on the host's atoms, some of which may have formed a new bond. Only the nearest neighbours are listed, so longer bonds may be left out.", "The charge 0 is stable by only 0.10 eV, which is within this method's error, so it may not be stable at all. In the study in r²SCAN, the last hole at a charge of +1 is bound hardly more deeply, if at all, than one that traps itself in the perfect crystal, which gains 0.62 eV with its self-interaction avoided. So it may belong or pass to the host, and that charge may not be stable.", "The remaining notes are on the crystal's structure and ground state.", "Without spin–orbit coupling, a wide gap in r²SCAN of an oxide of Bi is typically within about 10% of the measured edge of absorption."]}, "run_times": {"this_property": ["Our DFT code, r²SCAN DFPT permittivity and Born charges with their ground state (28 atoms, 48 k-points, further k-points of its own for the field's response): 35 s on 16 vCPUs (AMD EPYC).", "Our DFT code, RPA@r²SCAN dielectric matrix at one q-point with its ground state (28 atoms, 4 k-points, 1,618 empty bands, 150 eV screening cutoff): 56 s on 16 vCPUs (AMD EPYC).", "Our DFT code, DD-RSH-CAM single point (28 atoms, 36 k-points): 3.8 min on 16 vCPUs (AMD EPYC).", "Our DFT code, DD-RSH-CAM's screened stand-in single point with band energies, 2 runs (28 atoms, 36 k-points): 3.5 min (bands at 1 k-point) and 4.6 min (bands at 3 k-points) on 16 vCPUs (AMD EPYC).", "Our DFT code, r²SCAN single point (28 atoms, 36 k-points): 13 s on 4 vCPUs (AMD EPYC).", "Our DFT code, HSE06 single point with band energies (28 atoms, 36 k-points, bands at 3 k-points): 3.7 min on 16 vCPUs (AMD EPYC).", "Our DFT code, r²SCAN single point with band energies (28 atoms, 72 k-points, bands at 4 k-points): 10 s on 16 vCPUs (AMD EPYC).", "Our DFT code, r²SCAN DFPT Γ-point phonons, permittivity and Born charges with their ground state (28 atoms, 48 k-points, further k-points of its own for the field's response): 2.9 min on 16 vCPUs (AMD EPYC).", "pydefect, finite-size charge corrections, 38 runs: 1 to 4 s each on 4 vCPUs, summing to 1.7 min.", "Its runs, timed or not, include those on the perfect crystal, and the semilocal search for the defect's structures."]}}